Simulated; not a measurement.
{"material": "P4₂/nmc ZrO₂(101) on monolayer HfS₂", "what": "A dielectric film's permittivity, and the inverse capacitance of its ideal interface, calculated in r²SCAN+rVV10", "check_against_measurements": "The interface capacitance from this method failed its check against measurements, so it is only an ideal, abrupt interface's and shouldn't be taken for a real device's. On six measured capacitors it did worse than guessing, being about 60 m²/F too low for two of amorphous Al₂O₃, for which sapphire stood in, and from 7 too low to 9 too high for the others. The permittivities were far better than guessing, but also missed the bars that were set beforehand: the static one through a few crystals with soft modes, and the electronic one narrowly.", "cell": {"method": "Both lattices are from r²SCAN+rVV10 in VASP, and the channel is strained to fit the film. This is the pair's smallest fit, whose faces needn't be those that would grow. The learned potential PET-MAD, with D3's dispersion, relaxed 32 placings and chose the endings and how the two lie, on a thicker channel that was then cut to one layer. r²SCAN+rVV10 in our DFT code then relaxed the stack to 0.01 eV/Å, within any symmetry that it nearly had, and with the channel's furthest plane of atoms held where that potential left it. The DFT runs have no spin. It wasn't searched for unstable modes, and nothing tests whether the two would react.", "film": {"bulk_lattice_lengths_A": [3.596, 3.596, 5.201], "atoms": 48, "thickness_between_outer_atoms_A": 22.3, "plane_at_the_interface_before_relaxing": "2 O"}, "channel": {"bulk_lattice_lengths_A": [3.63, 3.63, 5.885], "atoms": 6, "thickness_between_outer_atoms_A": 2.9, "plane_at_the_interface_before_relaxing": "2 S", "strain_in_the_plane": "+0.6% and −0.9%"}, "shortest_distance_across": "3.14 Å, from the channel's S to the film's O"}, "warnings": ["The film meets the channel with a bare cut of its crystal, whose atoms lack neighbours. A real, passivated face may lie further off, and each Å of vacuum adds 11.3 m²/F."], "definitions": "The permittivity is along the film's normal. For a film of thickness t, 1/C per area is t/(ε ε₀) plus this one interface's inverse capacitance, and a capacitor's other interface adds its own. t counts from where the film would begin if all its atoms had the density of its middle, and each Å by which that plane is moved into the film adds 11.29/ε m²/F. A negative value only means that the film acts thinner than t. The added oxide thickness is the same quantity in Å of SiO₂. The channel's quantum capacitance is left out, and is a further term in series, which can be far larger. Here t counts from 1.77 Å above the channel's highest atom. Our DFT code's own output counts t from the input's dielectric_boundary, midway between the two sides, so it prints another value.", "with_relaxed_ions": {"method": "r²SCAN+rVV10, on 8×4 k-points with 0.026 eV of Fermi–Dirac smearing. A charged sheet over the film draws in 3×10¹² electrons per cm², and the values come from a straight line through the potential's change in the film. The ions relax in its field, at 0 K, with the film free along its normal and in shear but clamped in its plane. Constant forces cancel those that the first relaxation left.", "program": "Our DFT code (PAW, 500 eV)", "known_error": "The permittivity was a median of 4% from measurements at room temperature, on 39 crystals, but four of the five measured above 30 came out 18 to 110% too high. The inverse capacitance failed its check, and in trials on about 40 stacks a thicker film, a tighter relaxation or an electrode's finer k-mesh moved it by up to 0.8 m²/F, but for one that then fell into another structure.", "warnings": ["Some of these results are doubtful; see the notes after them."], "why_null": "The film is too thin or uneven for one permittivity, which varies by 5% in its middle.", "errors_from_the_lines_bend_and_any_leak_alone": {"permittivity": 2.0, "inverse_capacitance_m2_per_F": 0.1}, "static_permittivity": null, "inverse_interface_capacitance_m2_per_F": 5.2, "added_oxide_thickness_A": 1.8, "notes_on_the_results": {"warnings": ["The gate stack's results may be inaccurate because the permittivity varies by 4.6% near the middle of the film. Use a thicker film of one material.", "So high a permittivity rests on a soft mode, and is very sensitive to the lattice and the temperature."]}}, "with_frozen_ions": {"method": "r²SCAN+rVV10, on 8×4 k-points with 0.026 eV of Fermi–Dirac smearing. A charged sheet over the film draws in 3×10¹² electrons per cm², and the values come from a straight line through the potential's change in the film. The ions are frozen.", "program": "Our DFT code (PAW, 500 eV)", "known_error": "The permittivity was 5% too high on average, against 36 measured crystals. This inverse capacitance wasn't compared with measurements. A k-mesh twice as fine moved it by up to 0.3 m²/F on ten electrodes. VASP repeated it within 0.5 on five of the six stacks that had a value in both codes.", "errors_from_the_lines_bend_and_any_leak_alone": {"permittivity": 0.003, "inverse_capacitance_m2_per_F": 0.02}, "electronic_permittivity": 5.11, "inverse_interface_capacitance_m2_per_F": 6.6, "added_oxide_thickness_A": 2.3}, "bulk_crystal": {"method": "The dielectric response of the film's bulk crystal in r²SCAN+rVV10, along the film's normal, at 0 K and in a fixed cell", "program": "our DFT code", "known_error": "Against measurements, the electronic value was 5% too high on average (41 crystals). The static one was a median of 5% off (43), but up to 60% too high where a mode is soft, and over three times too high in rutile.", "warnings": ["Some of these results are doubtful; see the notes after them."], "pressure_at_this_lattice_GPa": -0.3, "static_permittivity": 49.9, "electronic_permittivity": 5.11, "notes_on_the_results": {"warnings": ["The static dielectric tensor may be off by 0.1% because a polar mode is soft. Rerun with .accuracy('high') and without any SCF tolerance, then compare the two tensors."]}}, "structure": {"about": "As relaxed above. The first 48 atoms are the film's.", "cell_in_the_plane_A": [[3.596, 0.0], [0.0, 6.323]], "symbols": "O O Zr Zr O O O O Zr Zr O O O O Zr Zr O O O O Zr Zr O O O O Zr Zr O O O O Zr Zr O O O O Zr Zr O O O O Zr Zr O O S Hf S S Hf S", "positions_A": "1.80 3.66 33.62; 0.00 0.17 33.42; 0.00 2.48 32.68; 1.80 5.54 32.80; 1.80 1.59 32.12; 3.60 4.36 31.86; 1.80 5.76 30.71; 0.00 2.22 30.46; 0.00 4.53 29.81; 1.80 1.33 29.87; 1.80 3.65 29.23; 3.60 0.10 28.96; 1.80 1.52 27.77; 0.00 4.28 27.48; 0.00 0.26 26.88; 1.80 3.40 26.90; 1.80 5.72 26.30; 0.00 2.13 26.00; 1.80 3.58 24.82; 0.00 -0.01 24.53; 0.00 2.30 23.93; 1.80 5.46 23.95; 1.80 1.45 23.35; 0.00 4.18 23.05; 1.80 5.63 21.87; 0.00 2.04 21.58; 0.00 4.35 20.98; 1.80 1.18 20.99; 1.80 3.49 20.40; 0.00 6.23 20.10; 1.80 1.35 18.92; 0.00 4.09 18.63; 0.00 0.08 18.03; 1.80 3.23 18.04; 1.80 5.53 17.45; 0.00 1.96 17.15; 1.80 3.39 15.96; 3.60 6.16 15.69; 3.60 2.15 15.06; 1.80 5.28 15.12; 1.80 1.26 14.46; 0.00 4.04 14.22; 1.80 5.45 13.06; 3.60 1.89 12.80; 0.00 4.25 12.14; 1.80 1.01 12.23; 1.80 3.31 11.53; 0.00 6.14 11.33; 1.80 3.14 6.00; 0.00 2.08 7.44; 0.00 4.17 8.88; 0.00 6.29 6.01; 1.80 5.23 7.45; 1.80 1.02 8.89"}, "run_times": ["structure search with the learned potential PET-MAD and D3 (60 atoms): 101 s on 16 vCPUs (Intel Xeon).", "r²SCAN+rVV10 relaxation of the stack in our DFT code (54 atoms): 80 s on 16 vCPUs (AMD EPYC).", "r²SCAN+rVV10 gating of the stack with frozen ions in our DFT code (54 atoms): 153 s on 16 vCPUs (AMD EPYC).", "r²SCAN+rVV10 gating of the stack with relaxed ions in our DFT code (54 atoms): 942 s on 16 vCPUs (AMD EPYC).", "r²SCAN+rVV10 dielectric response of the bulk crystal in our DFT code (6 atoms): 16 s on 16 vCPUs (AMD EPYC)."]}